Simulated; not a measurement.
{"formula": "BaAu2SnS4", "space_group": "C222_1", "property": "point defect", "of": {"defect": "La on Ba's site"}, "method": {"name": "DD-RSH-CAM supercell at one k-point, with the atoms held where r²SCAN+rVV10 left them after a search in PBEsol, and corrected for its size", "program": "VASP 6.6.1, with our DFT code for the band gap and the permittivities, and pydefect 0.10.1 for the correction", "known_error": "Seventeen donors' levels were 0.19 eV from measured ones on average, but the six deeper than 0.1 eV were 0.4 off and the worst 1.7."}, "notes": ["Charges from +1 to −1 were calculated, in a supercell of 48 atoms whose images lie 11.0 Å apart. There, at one mean-value k-point, away from Γ, VASP relaxed twelve defect structures with PBEsol, and then, with r²SCAN+rVV10, the best at each charge that the defect held. A relaxation stops, often at its first step in the second functional, once it is predicted to gain under 4 meV more in the first or 8 meV in the second, and that gain is counted. One that runs out of steps may have up to 50 meV left. The size correction (after Kumagai and Oba) uses a static permittivity of 9.9 to 13.0 by axis.", "Where La has a partly filled d or f shell, its levels are less sure, since its structures and spins come from semilocal functionals, and a hybrid too can misplace such a shell.", "This La has its usual valence at a charge of +1, so at −1 the last electrons may be trapped on the host's atoms beside it. Only the nearest neighbours are listed, so longer bonds may be left out."], "caution": "The crystal's structure or ground state is in some doubt; see the notes after the results.", "values": {"host_band_gap_eV": 1.82, "stable_charges": [1, -1], "transition_levels": [{"charges": "+1/-1", "above_valence_band_eV": 1.54, "below_conduction_band_eV": 0.28}]}, "structure": {"cell": {"a": 6.709, "b": 10.991, "c": 10.955}, "sites": [["Ba", "4b", 0, 0.2201, 0.25], ["Au", "8c", 0.003, 0.0932, 0.5971], ["Sn", "4a", 0.499, 0, 0], ["S", "8c", 0.2152, 0.3222, 0.0055], ["S", "8c", 0.2137, 0.4885, 0.3202]], "relaxed_in": "r²SCAN+rVV10", "starting_structure": "a calculated one from the Open Quantum Materials Database"}, "ground_state": {"method": "r²SCAN+rVV10", "program": "our DFT code", "energy_above_hull_meV_per_atom": 0, "magnetic_order": "none"}, "notes_on_the_results": {"notes": ["VASP then ran DD-RSH-CAM on four of the defect's structures and on the perfect cell, with the atoms held. Those are the states that were stable in r²SCAN or might become so, with any other spin that lay lowest in PBEsol but that neither of the two could hold, and the hybrid hasn't tested any other charge. The valence-band top is the perfect cell's highest level, moved by r²SCAN's step from its k-point to the true top, and the gap of 1.8 eV is DD-RSH-CAM's by our DFT code. These values leave out spin–orbit coupling, which narrows the ground state's gap by 0.08 eV. DD-RSH-CAM's share of exact exchange falls from 100% at short range to 15% at long range, which is the inverse of the crystal's electronic permittivity, and is half way between at 0.4 Å. Where a band edge is made of d levels whose shell isn't full, DD-RSH-CAM's gap can be far too wide: by 1 to 3 eV in the monoxides from MnO to NiO (Liu et al., 2020, J. Phys.: Condens. Matter 32, 015502). In our tests it is 0.7 eV too wide in TiO₂, whose shell is empty, and in LiCoO₂, whose cobalt has no moment, it is 6.5 eV where HSE06 gives 4.2.", "As the Fermi level rises through the gap, the defect's charge goes from +1 to −1. (+1/−1) lies 1.54 eV above the valence-band top and 0.28 eV below the conduction-band bottom. It takes more than one electron at once (negative U), and there the charge 0 lies 0.21 eV higher.", "Counting from the valence-band top, the study from r²SCAN+rVV10's energies, in HSE06's gap of 1.5 eV, has (+1/−1) at 1.15 eV. That puts (+1/−1) 0.33 eV below HSE06's conduction-band bottom.", "At a charge of +1, it has 8 S at 3.03 to 3.32 Å and 2 Au at 3.77 Å, where Ba had 8 S at 3.24 to 3.42 Å and 2 Au at 3.83 Å. At a charge of −1, it has 8 S at 2.85 to 3.34 Å and 2 Au at 3.84 to 3.94 Å, where Ba had 8 S at 3.24 to 3.42 Å and 2 Au at 3.83 Å, and one S atom has moved 1.1 Å off its site.", "The remaining notes are on the crystal's structure and ground state.", "At its size, the gap in r²SCAN+rVV10 is typically 20 to 40% too narrow, by our tests, and can be under half the real one."]}, "run_times": {"this_property": ["Our DFT code, r²SCAN DFPT permittivity and Born charges with their ground state (16 atoms, 75 k-points, further k-points of its own for the field's response): 72 s on 16 vCPUs (AMD EPYC).", "Our DFT code, RPA@r²SCAN dielectric matrix at one q-point with its ground state (16 atoms, 3 k-points, 1,685 empty bands, 150 eV screening cutoff): 1.9 min on 16 vCPUs (AMD EPYC).", "Our DFT code, DD-RSH-CAM single point (16 atoms, 63 k-points): 2.8 min on 32 vCPUs (AMD EPYC).", "Our DFT code, DD-RSH-CAM's screened stand-in single point with band energies (16 atoms, 63 k-points, bands at 2 k-points): 3.4 min on 32 vCPUs (AMD EPYC).", "Our DFT code, r²SCAN single point, 2 runs (16 atoms): 16 s (32 k-points) and 35 s (108 k-points) on 4 vCPUs (AMD EPYC).", "Our DFT code, r²SCAN single point with band energies (16 atoms, 32 k-points, bands at 54 k-points): 18 s on 16 vCPUs (AMD EPYC).", "Our DFT code, r²SCAN single point with band energies, 2 runs (16 atoms): 30 s (63 k-points, bands at 4 k-points) and 47 s (32 k-points, bands at 8 k-points) on 4 vCPUs.", "Our DFT code, HSE06 single point with band energies (16 atoms, 63 k-points, bands at 1 k-point): 1.9 min on 32 vCPUs (AMD EPYC).", "Our DFT code, r²SCAN DFPT Γ-point phonons, permittivity and Born charges with their ground state (16 atoms, 75 k-points, further k-points of its own for the field's response): 2.8 min on 16 vCPUs (AMD EPYC).", "pydefect, finite-size charge corrections, 18 runs: 2 to 4 s each on 4 vCPUs, summing to 47 s.", "Its runs, timed or not, include those on the perfect crystal, and the semilocal search for the defect's structures."]}}